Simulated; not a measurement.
{"formula": "La3Ag3Ga8", "space_group": "Immm", "property": "orbital make-up of the electronic states", "method": {"name": "r²SCAN, with Löwdin's projections of the states", "program": "our DFT code", "known_error": "In our tests on 61 crystals, our DFT code and VASP agreed within 0.05 eV on a centre and 1 point on a share nine times in ten, but another choice of orbitals often changes a share by 10 to 60% of itself, and typically moves a centre by 0.1 eV, or by 0.3 for an early metal's d and 0.7 for a metal's p."}, "notes": ["Our DFT code projects the states on free atoms' orbitals, made orthogonal by Löwdin's method, and our own script averages over energy, so counts and shares are approximate.", "A shell's centre is the mean energy of the middle 80% of its filled states, over all its element's atoms, and its marks are the means around their 10% and 90% points. Its count includes its share of the bonds, so a formally empty shell has one too.", "Energies are from the Fermi level, and states are counted down to −12 eV, or −17 for La 5d, Ga 4s and Ga 4p. A shell may have gaps between its marks, so its centre is a mean and needn't be a level. Weight in a distant band can pull a mark far out, and the centre too.", "Densities of states are of both spins, and are converged to about 5%, except beside narrow peaks and in dips. Those at the Fermi level are averaged over about 0.1 eV, so beside a steep edge they take in its tail.", "The rest of the states lies in shells that aren't named, such as most elements' outer s, or in no orbital, as between the atoms. Most metals' empty p shells aren't projected on, so their neighbours' counts and shares take in part of that weight.", "The d shell of La is wide enough to take in part of the neighbours' states, so its weight in the filled states and at the Fermi level can be too high.", "The f shell of La is empty in the free atom, so its count is mixed in from other states, and its weight in the filled states and at the Fermi level depends much on the projection."], "structure": {"cell": {"a": 4.454, "b": 9.522, "c": 13.519}, "sites": [["La", "2a", 0, 0, 0], ["La", "4i", 0, 0, 0.3016], ["Ag", "2d", 0.5, 0, 0.5], ["Ag", "4h", 0, 0.1977, 0.5], ["Ga", "8l", 0, 0.278, 0.1447], ["Ga", "8l", 0, 0.3658, 0.3405]], "relaxed_in": "r²SCAN", "starting_structure": "a calculated one from the Alexandria database"}, "values": {"filled_shells": {"La 5d": {"electrons_per_atom": 2.2, "centre_eV": -2.68, "lower_mark_eV": -7.3, "upper_mark_eV": -0.5}, "La 4f": {"electrons_per_atom": 0.2, "centre_eV": -1.82, "lower_mark_eV": -5.3, "upper_mark_eV": -0.3}, "Ag 4d": {"electrons_per_atom": 9.7, "centre_eV": -5.16, "lower_mark_eV": -6.0, "upper_mark_eV": -4.1}, "Ga 4s": {"electrons_per_atom": 1.1, "centre_eV": -6.72, "lower_mark_eV": -9.3, "upper_mark_eV": -2.5}, "Ga 4p": {"electrons_per_atom": 2.1, "centre_eV": -3.12, "lower_mark_eV": -7.4, "upper_mark_eV": -0.9}}, "states_at_the_fermi_level_per_eV_per_atom": 0.22, "mean_states_per_eV_per_atom_in_ranges_from_the_fermi_level": {"−1.5 to 0 eV": 0.4, "−0.3 to 0 eV": 0.21, "0 to 0.3 eV": 0.27, "0 to 1.5 eV": 0.52}, "shares_at_the_fermi_level_percent": {"Ga 4p": 38, "La 5d": 32, "Ga 4s": 10, "La 4f": 7, "Ag 4d": 5, "the rest": 8}, "states_at_the_fermi_level_per_eV_per_atom_of_its_element": {"La 5d": 0.34, "La 4f": 0.068, "Ag 4d": 0.052, "Ga 4s": 0.039, "Ga 4p": 0.15}}, "ground_state": {"method": "r²SCAN", "program": "our DFT code", "energy_above_hull_meV_per_atom": 33, "magnetic_order": "none"}, "notes_on_the_results": {"notes": ["Within 1.5 eV of the Fermi level the density of states, per eV and atom and averaged over about 0.1 eV, is highest (0.85) at the upper end of that range. Within 1.5 eV of the Fermi level it is lowest (0.19) at −0.15 eV."]}, "run_times": {"this_property": ["Our DFT code, r²SCAN single point with density of states (14 atoms, 9×9×9 k-mesh, 16×16×16 k-mesh for the density of states): 2.1 min on 16 vCPUs (AMD EPYC)."]}}